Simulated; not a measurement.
{"formula": "V2P5O16", "space_group": "P2/c", "property": "relaxed structure and formation energy", "method": {"name": "r²SCAN", "program": "dft", "known_error": "On oxides and halides in our tests, it missed measured formation enthalpies by 0.07 eV per atom and volumes by 1% on average. Its competing phases and elements may have used any of our builds. Put on one zero, their energies agreed within 0.13 meV per atom in nine of ten, but about one magnetic run in fifty ended in another state."}, "notes": ["A learned potential took the relaxation's first steps, and DFT finished it. No distortion of lower symmetry was looked for, except any that an order of spins or orbitals brings, so the crystal may be unstable against one.", "The hull is built from a list of measured and predicted phases of these elements, in the same method. Most of those were relaxed by a learned potential and then loosely by DFT, which in a few left the potential's cell as it was.", "In our tests the cohesive energies of 22 transition metals missed by 0.4 eV per atom on average, and a compound carries its elements' errors in proportion.", "The states at the Fermi level are averaged over about 0.1 eV.", "A label such as P1 counts that element's sites, in the structure's order.", "The formation energy is relative to bcc V, black P (measured enthalpies usually start from red P or else from white P, which lies higher) and O₂ molecules.", "Our list of phases has no other structure of this formula, so none was compared.", "The relaxed crystal is itself among the listed phases, one from the Materials Project.", "Without a U, r²SCAN can turn an insulating oxide or halide with moments into a metal.", "r²SCAN can give a metal moments that are too large, or that the real one lacks, and can choose the wrong order."], "caution": "Some of these results are doubtful; see the notes after them.", "structure": {"cell": {"a": 5.036, "b": 6.719, "c": 18.824, "beta": 90}, "sites": [["V", "4g", 0.2463, 0.1798, 0.4063], ["P", "2e", 0, 0.2661, 0.25], ["P", "4g", 0.2473, 0.1252, 0.5765], ["P", "4g", 0.2604, 0.4617, 0.1304], ["O", "4g", 0.0352, 0.044, 0.9263], ["O", "4g", 0.0638, 0.3615, 0.0831], ["O", "4g", 0.1519, 0.1509, 0.304], ["O", "4g", 0.2007, 0.415, 0.212], ["O", "4g", 0.2234, 0.3069, 0.6319], ["O", "4g", 0.3378, 0.2106, 0.5064], ["O", "4g", 0.4386, 0.0171, 0.1113], ["O", "4g", 0.4517, 0.4168, 0.383]], "relaxed_in": "r²SCAN", "before_relaxation": {"source": "a calculated one from the Materials Project", "space_group": "P2/c", "cell": {"a": 5.135, "b": 6.818, "c": 19.072, "beta": 90.9}, "sites": [["V", "4g", 0.251, 0.1814, 0.4065], ["P", "2e", 0, 0.2743, 0.25], ["P", "4g", 0.2454, 0.1253, 0.5761], ["P", "4g", 0.2534, 0.4641, 0.1309], ["O", "4g", 0.0274, 0.0387, 0.9243], ["O", "4g", 0.0476, 0.3679, 0.0855], ["O", "4g", 0.1512, 0.1594, 0.304], ["O", "4g", 0.1976, 0.4226, 0.2125], ["O", "4g", 0.2261, 0.3046, 0.6315], ["O", "4g", 0.3208, 0.2134, 0.5055], ["O", "4g", 0.4525, 0.0104, 0.1073], ["O", "4g", 0.467, 0.4141, 0.3836]]}}, "values": {"formation_energy_eV_per_atom": -2.416, "energy_above_hull_meV_per_atom": 0, "cohesive_energy_eV_per_atom": 5.53, "band_gap_eV": 0.0, "states_at_fermi_level_per_eV_per_atom": 0.18, "unenhanced_sommerfeld_coefficient_mJ_per_K2_per_mol_of_atoms": 0.42, "density_g_per_cm3": 2.67, "volume_Å3_per_atom": 13.84, "magnetic_order": "ferromagnetic", "kind_of_order_is_decided_in_this_method": false, "net_moment_μB_per_formula_unit": 3.0, "dimensions_of_bonding": 3, "is_polar": false, "nearest_neighbours_Å": {"P–O": 1.49, "V–O": 1.88}, "neighbours": {"V": "6 O at 1.88 to 1.99 Å [VO₆ octahedron, angles 86 to 93°]", "P1, P2 and P3": "4 O at 1.49 to 1.61 Å", "O1, O2, O3, O6, O7 and O8": "1 P at 1.49 to 1.52 Å and 1 V at 1.88 to 1.99 Å (P–O–V 136 to 144°)", "O4 and O5": "2 P at 1.57 to 1.61 Å (133 to 137° apart)"}, "lowest_mixture_of_other_formulas": [{"formula": "VP3O9", "space_group": "Cc", "share_of_atoms": 0.565, "formation_energy_eV_per_atom": -2.401, "structure_is_from": "the Materials Project"}, {"formula": "VP2O7", "space_group": "P-1", "share_of_atoms": 0.435, "formation_energy_eV_per_atom": -2.429, "structure_is_from": "Alexandria"}], "energy_above_that_mixture_meV_per_atom": -3}, "notes_on_the_results": {"notes": ["Through its 6 O, V shares corners with 6 P. Through their 4 O, P1 and P3 each share corners with 2 V and 2 P (P–O–P 133 to 137°). Through its 4 O, P2 shares corners with 3 V and 1 P (P–O–P 137°).", "The magnetic order is undecided, since the lowest states are too close to rank with confidence.", "Its Fermi level lies about 0.6 eV above a gap of about 1.8 eV, with 6 electrons between them for every 46 atoms, and about 0.2 eV below a gap of about 0.3 eV, with 2 holes between them for every 46 atoms."]}, "run_times": {"relaxation_and_ground_state": ["The learned potential PET-OMat, first guess at the structure, which DFT may not use (46 atoms): 14 s on 4 vCPUs (AMD EPYC).", "r²SCAN single point, 7 runs (46 atoms): from 31 s (48 k-points, light settings) to 6.0 min (48 k-points, spin-polarised, light settings) on 4 vCPUs, summing to 16 min.", "r²SCAN single point, 15 runs (spin-polarised): from 24 s (92 atoms, 24 k-points, light settings) to 5.1 min (46 atoms, 144 k-points) on 16 vCPUs, summing to 18 min.", "r²SCAN single point, 2 runs (92 atoms, 24 k-points, spin-polarised, light settings): 4 s each on one H100 GPU.", "r²SCAN relaxation, 2 runs (spin-polarised, 8 steps): 87 s (46 atoms, 60 k-points) and 3.6 min (92 atoms, 30 k-points) on 16 vCPUs (AMD EPYC).", "r²SCAN relaxation (92 atoms, 18 k-points, spin-polarised, 8 steps): 8 s on one H100 GPU.", "r²SCAN single point (46 atoms, 48 k-points, spin-polarised, light settings): 43 s on 16 vCPUs (AMD EPYC).", "r²SCAN single point with band energies (46 atoms, 144 k-points, bands at 135 k-points, spin-polarised): 2.2 min on 16 vCPUs (AMD EPYC).", "r²SCAN single point with band energies (46 atoms, 144 k-points, bands at 27 k-points, spin-polarised): 5 s on one H100 GPU.", "Together these used 8.0 vCPU-hours and 20 s of an H100."]}}